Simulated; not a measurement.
{"formula": "Ni5PdPt6", "space_group": "Immm", "property": "magnetic ground state among collinear orders", "method": {"name": "r²SCAN", "program": "dft", "known_error": "On metals of V to Ni other than oxides and halides in our tests, it told rightly whether a magnet has a net moment or is an antiferromagnet in 82 of 96, made strong magnets' net moments 14% too large on average, and gave moments to 13 of 22 that have no magnetic order. Its competing phases and elements may have used any of our builds. Put on one zero, their energies agreed within 0.13 meV per atom in nine of ten, but about one magnetic run in fifty ended in another state."}, "notes": ["The moments are spins alone, and a site's is that within a sphere whose radius is about 0.4 of its atom's shortest bond.", "A label such as Ni1 counts that element's sites, in the structure's order.", "The values with spin–orbit coupling rest on a further run, with no atom moved and the spins started along c. All the others leave it out.", "Moments that are too large can reverse the polarisation's sign, as they do in iron.", "In our tests r²SCAN made most magnetic metals' net moments too large, a few by over half. A weak moment can be several times too large, and even a large one may not be real."], "caution": "Some of these results are doubtful; see the notes after them.", "values": {"magnetic_order": "ferromagnetic", "kind_of_order_is_decided_in_this_method": true, "net_moment_μB_per_formula_unit": 7.02, "magnetisation_T": 0.51, "site_moments_μB": {"Ni1": 1.01, "Ni2": 0.96, "Ni3": 1.0, "Pd": 0.24, "Pt1": 0.38, "Pt2": 0.39}, "spin_polarisation_at_fermi_level_percent": -61, "with_spin_orbit": {"sizes_of_spin_moments_μB": {"Ni": 0.94, "Pd": 0.21, "Pt": 0.36}, "net_spin_moment_μB_per_formula_unit": 6.62}, "without_it_on_the_same_k_points": {"sizes_of_spin_moments_μB": {"Ni": 0.98, "Pd": 0.23, "Pt": 0.37}, "net_spin_moment_μB_per_formula_unit": 6.87}, "list_of_orders": [{"order": "parallel spins", "energy_meV_per_magnetic_atom": 0}, {"order": "spins opposed in all of the Ni2–Ni3 pairs at 2.68 Å, all of the Ni1–Ni3 pairs at 2.76 Å and all of the Ni2–Ni3 pairs at 3.67 Å (0.1 μB on Pt)", "energy_meV_per_magnetic_atom": 51}, {"order": "spins opposed in all of the Ni2–Pt2 pairs at 2.61 Å, all of the Ni2–Ni3 pairs at 2.68 Å, none of the Ni1–Ni3 pairs at 2.76 Å and all of the Ni2–Ni3 pairs at 3.67 Å (0.2 μB on Pt)", "energy_meV_per_magnetic_atom": 62}]}, "structure": {"cell": {"a": 3.844, "b": 7.316, "c": 11.501}, "sites": [["Ni", "2a", 0, 0, 0], ["Ni", "4i", 0, 0, 0.3362], ["Ni", "4j", 0.5, 0, 0.1731], ["Pd", "2d", 0.5, 0, 0.5], ["Pt", "4h", 0, 0.2661, 0.5], ["Pt", "8l", 0, 0.2406, 0.1686]], "relaxed_in": "r²SCAN", "starting_structure": "a calculated one from the Alexandria database"}, "ground_state": {"method": "r²SCAN", "program": "dft", "energy_above_hull_meV_per_atom": 17}, "notes_on_the_results": {"notes": ["By their coarse meshes of k-points, the list's energies can be several meV off.", "The polarisation is averaged over about 0.1 eV, and is negative since it favours the minority spin.", "This is the lowest state found from 35 collinear starts. The list's distances and energies, per Ni, are from rougher runs with fewer k-points, on the structure relaxed from parallel spins. With the two compared states relaxed and with the full k-points, the best other state lies 48 meV per Ni higher. The list leaves out further states, from +64 up."]}}